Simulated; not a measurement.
{"series": "A surface atom hands back one end group and leaves with two (the surface: Si₀.₅Ge₀.₅(100)-(2×1), with one X on each dimer atom; the site: atom 49, (*Si)SiX₃; the atom's end groups: X₃; the atom's bonds to the solid: 1; the earlier steps: 2 × X₂; the group that moves: X)", "what_changes": "the halogen X", "about": "These values are gathered from the members' own records, and the series may have further members that aren't given here. A pair of members is compared in the methods that have both. The methods disagree on it if two put it in opposite orders, each by more than any stated margin, and it's otherwise too close to tell if one is within that margin. Signs are counted likewise. A percentage is null where the mean size is within the margin. Agreement between methods doesn't show that they're right.", "quantities": [{"quantity": "the reaction energy, in eV", "methods_and_checks": ["Plane-wave PAW DFT on slabs in the DFT code, with no zero-point terms. A learned potential proposed the structures, r²SCAN+rVV10 converged them, and any other method is a single point on those. Against seven measured activation energies of eliminations from silanes, halodisilanes and germanes in the gas, r²SCAN+rVV10 with zero-point terms was off by 0.18 eV on average (8%), and missed our mark on the changes between like reactions (0.28 eV off, or about 100% of their mean size). On those molecules ωB97M-V (7%) and CCSD(T) (5%) met our marks. Taking SiF₂, SiCl₂, GeCl₂ or GeBr₂ out of a whole dimer on a perfect (100) terrace needed about twice the energy that their measured desorption temperatures imply (2.1 eV or 93% more, for an assumed prefactor of 10¹⁴ per second), which missed our mark, so a real face probably loses them by another route. RPBE has no dispersion term, so can put a state that dispersion binds, as it does a large adsorbed molecule, far too high. The methods' agreement is therefore also counted without it."], "members": [{"member": "F", "note": "Its own record lists a doubt. Earlier steps left its group in a pit, and the value includes the relief of any strain there.", "r²SCAN+rVV10": 2.66, "HSE06-D3(BJ)": 2.52, "rev-vdW-DF2": 2.09, "RPBE": 1.31, "ωB97M-V": 2.32}, {"member": "Cl", "note": "Its own record lists a doubt. Earlier steps left its group in a pit, and the value includes the relief of any strain there. Its layer is crowded, and the value includes that strain or its relief. It's to the lowest product found, which is at another bond or site than the path. The path's own is +0.97 eV in r²SCAN+rVV10.", "r²SCAN+rVV10": 0.78, "HSE06-D3(BJ)": 0.87, "rev-vdW-DF2": 0.51, "RPBE": -0.84, "ωB97M-V": 0.68}], "agreement": {"margin": 0.03, "all methods but RPBE": {"on_each_member's_sign": {"agree": 2, "disagree": 0}, "on_each_pair's_order": {"agree": 1, "disagree": 0}}, "all methods": {"on_each_member's_sign": {"agree": 1, "disagree": 1}, "on_each_pair's_order": {"agree": 1, "disagree": 0}}, "HSE06-D3(BJ) against r²SCAN+rVV10": {"on_each_member's_sign": {"agree": 2, "disagree": 0}, "on_each_pair's_order": {"agree": 1, "disagree": 0}, "mean_difference": -0.025, "mean_absolute_difference_as_percent_of_the_mean_size": 6.7, "mean_absolute_difference_in_changes_between_members_as_percent_of_their_mean_size": 12.2}, "rev-vdW-DF2 against r²SCAN+rVV10": {"on_each_member's_sign": {"agree": 2, "disagree": 0}, "on_each_pair's_order": {"agree": 1, "disagree": 0}, "mean_difference": -0.42, "mean_absolute_difference_as_percent_of_the_mean_size": 24.4, "mean_absolute_difference_in_changes_between_members_as_percent_of_their_mean_size": 16.0}, "ωB97M-V against r²SCAN+rVV10": {"on_each_member's_sign": {"agree": 2, "disagree": 0}, "on_each_pair's_order": {"agree": 1, "disagree": 0}, "mean_difference": -0.22, "mean_absolute_difference_as_percent_of_the_mean_size": 12.8, "mean_absolute_difference_in_changes_between_members_as_percent_of_their_mean_size": 12.8}, "RPBE against r²SCAN+rVV10": {"on_each_member's_sign": {"agree": 1, "disagree": 1}, "on_each_pair's_order": {"agree": 1, "disagree": 0}, "mean_difference": -1.49, "mean_absolute_difference_as_percent_of_the_mean_size": 86.3, "mean_absolute_difference_in_changes_between_members_as_percent_of_their_mean_size": 14.4}}}]}